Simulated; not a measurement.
{"formula": "RbBa2NpS5", "space_group": "Immm", "property": "band gap", "method": {"name": "HSE06, without phonons or spin–orbit coupling", "program": "dft", "known_error": "We have no test on such magnets, and in our tests on four magnetic dioxides of actinides HSE06 missed the measured gap by 0.3 eV on average."}, "notes": ["Whether the gap is direct is judged in the zone of the magnetic cell, which is twice as large as the crystal's primitive cell and folds its bands.", "HSE06 with spin–orbit coupling isn't set up here for magnets.", "Spin–orbit coupling, which is left out, splits a partly filled f shell, and may change this gap markedly.", "The remaining notes are on the crystal's structure and ground state.", "A partly filled 5f shell has several states in r²SCAN, and a calculation can end in one that is up to 0.1 eV per atom above the lowest, with another gap and another ranking of the magnetic orders.", "The ground state's moments on neptunium are the spins alone, without the orbital moments that spin–orbit coupling brings. The real moments on neptunium, and their order, may be quite different, or they may vanish.", "r²SCAN puts the filled 5f levels of neptunium too high and the empty ones too low, so the real gap may be much wider than r²SCAN's.", "The ground state's two gaps alone don't show whether spin–orbit coupling has inverted the bands.", "r²SCAN+rVV10 can choose the wrong magnetic order, or give one to a crystal that really has none."], "caution": "The crystal's structure or ground state is in some doubt; see the notes after the results.", "structure": {"cell": {"a": 5.138, "b": 7.515, "c": 14.756}, "sites": [["Rb", "2a", 0, 0, 0], ["Ba", "4j", 0.5, 0, 0.2892], ["Np", "2c", 0.5, 0.5, 0], ["S", "2d", 0.5, 0, 0.5], ["S", "8l", 0, 0.2331, 0.3698]], "relaxed_in": "r²SCAN+rVV10", "starting_structure": "a calculated one from the Alexandria database"}, "values": {"band_gap_eV": 1.44, "gap_type": "indirect", "least_direct_gap_eV": 1.49, "band_gap_with_spin_orbit_eV": null}, "ground_state": {"method": "r²SCAN+rVV10", "program": "dft", "energy_above_hull_meV_per_atom": 81, "band_gap_eV": 0.57, "band_gap_with_spin_orbit_eV": 0.31, "magnetic_order": "antiferromagnetic", "kind_of_order_is_decided_in_this_method": false}, "notes_on_the_results": {"notes": ["The remaining notes are on the crystal's structure and ground state.", "The magnetic order is undecided, since the lowest states are too close to rank with confidence."]}, "run_times": {"this_property": ["HSE06 single point with band energies, 2 runs (18 atoms, 25 k-points, bands at 6 k-points, spin-polarised): 13 to 15 min each on 32 vCPUs (Intel Xeon).", "PBEsol+U single point, 2 runs (18 atoms, 5 k-points, spin-polarised): 8 to 49 s each on 4 vCPUs (AMD EPYC).", "PBEsol+U search for the lowest filling of the orbitals (18 atoms, 5 k-points, spin-polarised, light settings): 59 s on 4 vCPUs (AMD EPYC).", "Together these used 15 vCPU-hours."]}}